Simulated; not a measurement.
{"material": "amorphous Ta₀.₉Sc₀.₁O₂.₄ on GaN", "family": "amorphous insulators on GaN and silicon carbide", "design": {"channel": "GaN", "host": "Ta", "guest": "Sc", "share": 0.1, "nitrogen": 0}, "what": "one cell of amorphous Ta₀.₉Sc₀.₁O₂.₄", "formula": "Sc3Ta27O72", "method": "Quenched from the melt with the learned potential PET-MAD, which also gave the vibrations, and relaxed with its cell in r²SCAN (our DFT code). The gap with vibrations is from one snapshot, so its difference from the gap at rest is noisy. A gap is at Γ. It passes over one filled level for every 20 anions, and up to as many empty ones that are spread over fewer than ten atoms. The optical permittivity is from r²SCAN in VASP.", "check_against_measurements": {"summary": "Barriers for holes were compared with 18 photoemission values from three groups, mostly of simple oxides on GaN. A change of insulator within one group's values was 0.63 eV off, against 1.03 eV for predicting no change, but among the metal oxides alone it was hardly better than predicting no change. Barriers for electrons failed the same check (1.6 eV off, no better than no change), and oxynitrides, the interface's own dipole and the other properties are unchecked.", "properties": {"barrier for holes": {"bar": "missed, with an error in a change of 0.63 eV, where 0.5 was allowed and predicting no change gives 1.03", "least_change_taken_as_resolved": "0.65 eV"}}, "failed": {"barrier for electrons": "an error in a change of 1.63 eV, against a bar of 0.50 and 1.60 for predicting no change"}}, "known_limit": "Against 12 measured cases on GaN and SiC, ten of this method's conduction edges were within about 0.8 eV, as often high as low. MgO's was about 3 eV too low, and that of an oxide of Al and Ti 1.5 eV too high. So a change in the barrier for electrons between insulators was no better than predicting none.", "caveats": ["By our own rule, a cell is partly crystallised if its cations' strongest Bragg peak is over half a perfect crystal's. Glassy ones have 0.15 to 0.4 of it, and some lie between.", "The hybrid's gaps of these glasses can miss those of real films by about 2 eV either way. Silica's is 9.9 eV against a measured 8.9 (Afanas'ev and Stesmans, 2000), and MgO's barriers on GaN are 2.3 eV for holes and 0.1 for electrons, against a measured 1.2 and 2.8 (Supardan and colleagues, 2019)."], "quench_ps": 13.8, "partly_crystallised": false, "density_g_cm3": 6.456, "optical_permittivity_zz": 3.805, "gap_ev": {"r2scan": 4.041, "hse06": 5.101, "dielectric_dependent_pbe0": 5.986, "dielectric_dependent_pbe0_with_vibrations": 5.716}, "cations": {"Sc": {"anions_around": 6.0, "median_bond_angstrom": 2.131}, "Ta": {"anions_around": 5.704, "median_bond_angstrom": 1.961}}, "largest_force_left_ev_angstrom": 0.044, "structure_from_learned_potential": {"lattice_angstrom": [[11.767, 0.0, 0.0], [0.0, 11.767, 0.0], [0.0, 0.0, 11.767]], "sites_fractional": [["Sc", 0.8446, 0.3728, 0.7275], ["O", 0.1833, 0.4684, 0.151], ["Ta", 0.8981, 0.5346, 0.4548], ["O", 0.3208, 0.7372, 0.4892], ["Ta", 0.1073, 0.3177, 0.8166], ["O", 0.388, 0.0648, 0.323], ["O", 0.9186, 0.6717, 0.7057], ["Ta", 0.3521, 0.5995, 0.4147], ["O", 0.8288, 0.2077, 0.4733], ["O", 0.2063, 0.563, 0.3576], ["O", 0.1405, 0.1602, 0.8475], ["Ta", 0.9349, 0.0751, 0.4964], ["O", 0.6922, 0.6332, 0.6414], ["O", 0.1886, 0.3893, 0.9303], ["O", 0.6366, 0.5258, 0.0873], ["Ta", 0.8254, 0.1739, 0.9293], ["Ta", 0.2947, 0.7037, 0.8584], ["Ta", 0.8221, 0.9176, 0.829], ["Sc", 0.5741, 0.3138, 0.7494], ["Ta", 0.227, 0.0611, 0.0018], ["O", 0.5757, 0.0316, 0.7253], ["O", 0.2552, 0.9625, 0.4726], ["O", 0.6336, 0.6565, 0.8757], ["O", 0.6328, 0.0337, 0.2484], ["O", 0.3218, 0.3252, 0.2311], ["O", 0.5779, 0.2799, 0.4343], ["O", 0.358, 0.2298, 0.4481], ["O", 0.8059, 0.5072, 0.8171], ["O", 0.654, 0.6683, 0.3079], ["Ta", 0.1293, 0.4249, 0.3073], ["O", 0.1138, 0.0637, 0.1259], ["O", 0.5225, 0.2101, 0.2097], ["Ta", 0.069, 0.0196, 0.7735], ["Ta", 0.5592, 0.5905, 0.2132], ["O", 0.1939, 0.3072, 0.6824], ["O", 0.4126, 0.4549, 0.0424], ["O", 0.1202, 0.9619, 0.9167], ["Ta", 0.4209, 0.0732, 0.7569], ["Ta", 0.0028, 0.1513, 0.1973], ["O", 0.7322, 0.4973, 0.4339], ["Ta", 0.7073, 0.1818, 0.2072], ["O", 0.5424, 0.046, 0.4909], ["O", 0.1869, 0.9601, 0.6888], ["Ta", 0.7268, 0.3284, 0.4677], ["O", 0.2422, 0.5143, 0.6051], ["O", 0.8875, 0.4116, 0.5539], ["O", 0.4091, 0.6342, 0.2723], ["O", 0.8305, 0.7764, 0.8955], ["O", 0.722, 0.8655, 0.7186], ["Ta", 0.6401, 0.961, 0.5912], ["O", 0.5791, 0.4275, 0.8663], ["O", 0.0272, 0.5996, 0.5274], ["O", 0.0154, 0.11, 0.361], ["O", 0.1337, 0.7527, 0.6212], ["O", 0.403, 0.5961, 0.8739], ["Ta", 0.3056, 0.341, 0.57], ["O", 0.9782, 0.4865, 0.3254], ["O", 0.7165, 0.2132, 0.0541], ["O", 0.434, 0.3649, 0.6511], ["Ta", 0.4341, 0.8367, 0.0867], ["Ta", 0.3804, 0.0642, 0.4885], ["O", 0.017, 0.1101, 0.6264], ["O", 0.8363, 0.687, 0.4691], ["O", 0.5113, 0.6085, 0.4825], ["O", 0.0654, 0.2924, 0.2253], ["O", 0.9172, 0.068, 0.8343], ["O", 0.3386, 0.78, 0.7319], ["O", 0.776, 0.0241, 0.5599], ["Ta", 0.4833, 0.0409, 0.201], ["O", 0.4503, 0.8723, 0.237], ["Ta", 0.546, 0.5488, 0.9517], ["Sc", 0.9629, 0.7799, 0.5799], ["O", 0.7397, 0.2566, 0.8208], ["Ta", 0.2837, 0.3741, 0.0728], ["O", 0.9577, 0.9189, 0.4871], ["Ta", 0.2671, 0.8509, 0.5928], ["O", 0.2783, 0.2113, 0.0316], ["O", 0.3374, 0.0164, 0.8776], ["O", 0.7497, 0.0231, 0.9302], ["Ta", 0.7758, 0.6545, 0.7806], ["O", 0.9388, 0.1907, 0.0467], ["O", 0.5297, 0.9535, 0.0499], ["Ta", 0.6584, 0.6635, 0.4852], ["O", 0.3445, 0.1512, 0.6313], ["O", 0.693, 0.3433, 0.6258], ["O", 0.9607, 0.8966, 0.731], ["O", 0.3796, 0.4349, 0.4371], ["O", 0.8449, 0.1051, 0.2243], ["O", 0.5057, 0.6911, 0.0807], ["O", 0.9486, 0.2872, 0.8402], ["Ta", 0.1136, 0.5802, 0.6665], ["O", 0.4058, 0.9473, 0.6199], ["O", 0.7424, 0.3088, 0.2915], ["Ta", 0.4516, 0.3167, 0.3291], ["O", 0.6294, 0.8198, 0.51], ["O", 0.0372, 0.4544, 0.7304], ["O", 0.5329, 0.4444, 0.2756], ["O", 0.33, 0.9908, 0.1017], ["O", 0.1588, 0.6341, 0.8186], ["O", 0.304, 0.7891, 0.9926], ["O", 0.1687, 0.3544, 0.4404], ["O", 0.4674, 0.2049, 0.8211]]}, "structure_after_r2scan": {"lattice_angstrom": [[11.777, 0.161, -0.207], [0.161, 11.614, -0.148], [-0.207, -0.148, 11.615]], "sites_fractional": [["Sc", 0.8464, 0.3813, 0.7288], ["O", 0.1614, 0.4733, 0.1298], ["Ta", 0.9085, 0.5174, 0.4487], ["O", 0.313, 0.7182, 0.4865], ["Ta", 0.1078, 0.3177, 0.81], ["O", 0.4202, 0.1095, 0.3443], ["O", 0.9338, 0.6645, 0.7039], ["Ta", 0.3652, 0.5967, 0.3949], ["O", 0.8065, 0.1769, 0.4777], ["O", 0.2191, 0.5639, 0.3306], ["O", 0.1462, 0.1534, 0.858], ["Ta", 0.9446, 0.0897, 0.4906], ["O", 0.6966, 0.6241, 0.6237], ["O", 0.1997, 0.3967, 0.9141], ["O", 0.6265, 0.5043, 0.0584], ["Ta", 0.8283, 0.1845, 0.9258], ["Ta", 0.261, 0.7671, 0.883], ["Ta", 0.8209, 0.9404, 0.8002], ["Sc", 0.5728, 0.3119, 0.7476], ["Ta", 0.2438, 0.0735, 0.9994], ["O", 0.5789, 0.9205, 0.7395], ["O", 0.2602, 0.9624, 0.4587], ["O", 0.6259, 0.6588, 0.8507], ["O", 0.6494, 0.032, 0.2378], ["O", 0.305, 0.3386, 0.2362], ["O", 0.5696, 0.2854, 0.4404], ["O", 0.3391, 0.2337, 0.4724], ["O", 0.8123, 0.5225, 0.8145], ["O", 0.6575, 0.6357, 0.2883], ["Ta", 0.1352, 0.4252, 0.2958], ["O", 0.1179, 0.0549, 0.1028], ["O", 0.5254, 0.21, 0.2079], ["Ta", 0.0774, 0.0196, 0.77], ["Ta", 0.5562, 0.5556, 0.1924], ["O", 0.1845, 0.292, 0.6738], ["O", 0.4041, 0.4848, 0.0588], ["O", 0.166, 0.9312, 0.8908], ["Ta", 0.446, 0.0308, 0.7575], ["Ta", 0.0119, 0.1461, 0.1873], ["O", 0.7363, 0.4888, 0.435], ["Ta", 0.71, 0.1801, 0.2027], ["O", 0.5489, 0.0511, 0.5302], ["O", 0.1756, 0.9691, 0.6589], ["Ta", 0.7241, 0.3246, 0.4718], ["O", 0.2308, 0.5197, 0.6403], ["O", 0.8886, 0.3847, 0.5421], ["O", 0.4173, 0.6573, 0.2522], ["O", 0.8101, 0.7997, 0.8752], ["O", 0.7759, 0.8232, 0.6665], ["Ta", 0.6478, 0.9384, 0.5984], ["O", 0.5241, 0.4396, 0.8493], ["O", 0.0348, 0.5653, 0.5306], ["O", 0.03, 0.1124, 0.3615], ["O", 0.1185, 0.7544, 0.6053], ["O", 0.3825, 0.6581, 0.8966], ["Ta", 0.2891, 0.3702, 0.5801], ["O", 0.9793, 0.4809, 0.3104], ["O", 0.722, 0.2189, 0.0513], ["O", 0.4218, 0.3509, 0.6615], ["Ta", 0.4245, 0.8015, 0.1431], ["Ta", 0.3801, 0.0632, 0.5008], ["O", 0.0111, 0.1194, 0.6373], ["O", 0.8471, 0.6748, 0.4593], ["O", 0.518, 0.6143, 0.4674], ["O", 0.0812, 0.2818, 0.2216], ["O", 0.9349, 0.0579, 0.8598], ["O", 0.3098, 0.8071, 0.7406], ["O", 0.7633, 0.0322, 0.661], ["Ta", 0.49, 0.034, 0.209], ["O", 0.4375, 0.8945, 0.282], ["Ta", 0.5263, 0.5729, 0.9326], ["Sc", 0.9362, 0.7905, 0.5806], ["O", 0.7411, 0.2835, 0.8301], ["Ta", 0.2808, 0.3913, 0.0696], ["O", 0.9197, 0.9356, 0.4863], ["Ta", 0.2584, 0.8459, 0.5813], ["O", 0.2808, 0.2276, 0.0237], ["O", 0.3636, 0.0186, 0.8898], ["O", 0.7419, 0.0454, 0.9024], ["Ta", 0.769, 0.6679, 0.7682], ["O", 0.9427, 0.2049, 0.0491], ["O", 0.5133, 0.9143, 0.0847], ["Ta", 0.6679, 0.6565, 0.4625], ["O", 0.3514, 0.1206, 0.6548], ["O", 0.6908, 0.3499, 0.6296], ["O", 0.9709, 0.8989, 0.7298], ["O", 0.3763, 0.4396, 0.4477], ["O", 0.8557, 0.1087, 0.219], ["O", 0.5238, 0.6872, 0.0796], ["O", 0.9517, 0.2803, 0.8344], ["Ta", 0.0926, 0.5987, 0.6878], ["O", 0.4081, 0.9224, 0.6049], ["O", 0.7404, 0.3056, 0.2996], ["Ta", 0.4351, 0.2913, 0.3415], ["O", 0.6465, 0.8197, 0.479], ["O", 0.0332, 0.4562, 0.7418], ["O", 0.506, 0.4347, 0.2783], ["O", 0.3464, 0.0469, 0.1208], ["O", 0.1454, 0.6705, 0.8374], ["O", 0.2915, 0.8101, 0.0499], ["O", 0.1648, 0.3715, 0.4407], ["O", 0.5345, 0.152, 0.7914]]}, "run_times": ["r²SCAN and HSE06 on the channel's crystal in our DFT code (4 atoms): 11 s on 16 vCPUs (Intel Xeon).", "melt, quench and vibrations of the glass with PET-MAD, 6 runs (102 atoms): 1,667 to 2,326 s each on 4 vCPUs (AMD EPYC).", "r²SCAN relaxation of the glass in our DFT code, 6 runs (102 atoms): 134 to 610 s each on 16 vCPUs (AMD EPYC, Intel Xeon).", "levels of the glass in our DFT code, once with HSE06 and twice with dielectric-dependent PBE0, 6 runs (102 atoms): 219 to 523 s each on 16 vCPUs (AMD EPYC, Intel Xeon).", "melt and quench of the insulator on the channel with PET-MAD, 10 runs (279 atoms): 696 to 2,383 s each on 16 vCPUs (AMD EPYC, Intel Xeon).", "r²SCAN relaxation of the stack in our DFT code, 10 runs (369 atoms): 390 to 768 s each on 16 vCPUs (AMD EPYC, Intel Xeon)."]}